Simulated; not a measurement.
{"material": "amorphous SiO₂/largely crystalline HfO₂ with an oxide layer of 75% Lu and 25% Ba", "family": "dipole layers between amorphous silica and largely crystalline hafnia", "design": {"dopant": "Lu", "codopant": "Ba", "share": 25}, "added_cations_1e14_per_cm2": {"Ba": 1.81, "Lu": 5.44}, "method": "Learned potentials made this structure. NEP89 quenched the two films, and PET-MAD relaxed them, and then, with every mass set to 25 u, melted the middle of the stack at 5000 K, held it at 3200 K for 4.5 ps, cooled it to 1400 K in 9 ps and then to 100 K, and relaxed it. r²SCAN at 500 eV (PAW, Γ point, dipole correction) then relaxed it for up to 12 steps, towards 0.12 eV/Å. Atoms tagged 0 stayed where the potentials put them, and those tagged 2 moved as one body. The undoped stacks' and crystalline oxides' values were calculated beforehand in the DFT code, with the same PAW files. A threshold shift is the vacuum step of a blank, which is the same stack with a layer of HfO₂, less this stack's.", "check_against_measurements": "This method missed its check: for six elements, differences between mean shifts were 0.32 V off, where 0.25 was allowed and predicting no change gives 0.44. That supports a large change's direction, and not its size. The other quantities are unchecked. No measured shift was compared for Ba. No measured shift was compared for Lu.", "limits": "There is no silicon channel, gate metal or fixed charge, and the layer was put at the interface by hand. The potentials have no explicit long-range electrostatics. PET-MAD's energies favour large dipoles more than r²SCAN's do, so it probably exaggerates differences between layers. The slab's free faces can set its gap. The melt's height is fixed by an assumed volume for each oxide, which the added thickness mostly repeats.", "note": "This is one small glass. Its step scatters from glass to glass by 0.6 to 1.2 V, depending on the layer, so only the mean of many is a prediction. A state's shares are as the DFT code divides it among the atoms, and another division would give other shares.", "zero_of_the_shifts": "The blank only adds HfO₂ to HfO₂, which should shift nothing, yet its vacuum step lies 0.26 ± 0.05 V from that of the stack with no layer, for an unknown cause. So the zero of these shifts is unsure by about that much, and those from the blank were mostly more negative than the measured ones.", "threshold_shift_of_all_cells_V": {"mean": -0.548, "standard_error": 0.073, "cells": 128, "mean_from_the_stack_with_no_layer": -0.284}, "r2SCAN": {"vacuum_step_hafnia_less_silica_eV": -0.162, "slab_gap_eV": 4.2, "highest_filled_state_shares": {"O": 0.91, "Si": 0.0, "Hf": 0.04, "Ba": 0.0, "Lu": 0.04}, "lowest_empty_state_shares": {"O": 0.68, "Si": 0.25, "Hf": 0.01, "Ba": 0.01, "Lu": 0.06}, "threshold_shift_V": -1.363, "largest_force_left_eV_per_angstrom": 0.093, "dopants": {"Ba": {"effective_coordination_number": 6.78, "oxygen_bond_angstrom": 2.791, "share_of_its_oxygens_on_Si": 0.5, "share_of_its_oxygens_on_Hf": 0.57}, "Lu": {"effective_coordination_number": 4.99, "oxygen_bond_angstrom": 2.181, "share_of_its_oxygens_on_Si": 0.58, "share_of_its_oxygens_on_Hf": 0.5}}, "Si_O_Si_bridges": 41, "oxygens_on_one_Si": 14, "O_O_bonds": 0}, "structure_from_the_learned_potentials": {"cell_angstrom": [10.5, 10.5, 29.0], "elements": "O Si Si O O O Si O O O O Si O Si Si O Si Si O O O Si Si O O O O O O O O O Si O O O Si Si O O O Si O O O O Si O Si O Si O O O O Si O O Si Si O O Si Si O O Si O Si O O O Hf O O Hf O O Hf O O O Hf Hf Hf O O Hf O O Hf O O Hf O O O Hf O O O O O O Hf Hf O O O O O O O O O O O Hf Hf O O O O O O Hf Hf O O Hf O O Hf Hf Hf O O O O Hf O Hf Hf Hf Ba O O O O O O O Lu Ba Lu Lu Lu Lu O Lu O O O", "tags": "1101111001111010111110111011011110010100000000110000011001111100100100001221221122211221221112221111111221112112122212211121221222112222211112211111111111111111111", "positions_angstrom": [[1.649, 2.644, 9.535], [1.636, 8.064, 9.364], [0.545, 3.571, 8.807], [2.45, 1.007, 11.418], [10.379, 4.469, 9.961], [5.991, 2.801, 11.795], [4.652, 3.323, 12.612], [4.433, 6.752, 5.22], [5.133, 9.379, 5.716], [8.307, 9.143, 10.171], [4.845, 5.454, 9.46], [8.887, 4.702, 10.56], [10.481, 6.201, 13.919], [8.955, 9.348, 6.857], [6.189, 9.882, 12.129], [5.259, 4.156, 5.276], [8.887, 10.218, 13.364], [8.221, 8.144, 15.339], [7.683, 0.122, 12.33], [4.176, 1.834, 9.557], [8.844, 5.474, 12.024], [8.358, 6.497, 8.11], [1.586, 10.143, 11.33], [4.613, 2.387, 13.92], [3.315, 3.368, 11.617], [4.256, 7.725, 7.658], [8.631, 6.23, 9.733], [9.886, 0.898, 13.678], [6.817, 6.023, 8.034], [5.477, 10.088, 13.558], [7.738, 7.21, 14.136], [6.352, 8.282, 11.894], [5.459, 0.812, 9.412], [9.848, 2.943, 7.833], [9.446, 10.3, 8.071], [1.588, 9.608, 12.835], [4.066, 5.213, 5.654], [2.893, 2.219, 10.474], [5.896, 3.523, 7.686], [5.955, 1.586, 5.761], [10.474, 4.151, 5.543], [6.244, 3.152, 6.14], [1.408, 8.662, 7.894], [2.59, 8.597, 5.653], [10.284, 9.016, 5.931], [8.441, 7.936, 7.43], [9.445, 5.021, 13.533], [0.179, 0.015, 10.542], [6.064, 0.06, 6.374], [7.864, 3.404, 5.954], [1.165, 8.214, 6.361], [2.559, 4.74, 5.206], [1.379, 4.453, 7.71], [6.871, 1.648, 9.588], [4.912, 4.799, 13.2], [1.242, 4.994, 6.158], [0.971, 6.608, 6.189], [2.505, 6.679, 9.279], [7.175, 2.716, 10.734], [9.705, 9.582, 9.597], [5.434, 10.406, 10.752], [7.162, 4.234, 9.921], [9.262, 3.897, 6.618], [3.867, 6.323, 8.447], [2.393, 9.086, 10.358], [5.434, 0.229, 7.874], [4.122, 8.143, 6.059], [0.06, 8.084, 9.804], [6.134, 4.733, 8.748], [9.126, 5.378, 7.26], [7.634, 10.082, 6.217], [3.843, 5.244, 7.253], [3.07, 8.65, 17.022], [5.34, 7.641, 21.977], [5.339, 10.365, 21.783], [0.182, 2.059, 18.211], [8.84, 7.641, 21.975], [7.092, 5.155, 23.738], [10.468, 7.288, 17.926], [9.113, 3.446, 18.415], [8.842, 10.364, 21.784], [0.089, 2.714, 23.788], [8.84, 3.862, 23.365], [8.649, 4.942, 19.61], [0.9, 8.119, 14.036], [3.589, 5.156, 23.738], [8.838, 2.39, 21.975], [3.539, 5.113, 16.786], [3.589, 7.964, 23.79], [7.089, 2.713, 23.794], [8.674, 10.292, 19.652], [0.093, 0.691, 20.037], [1.377, 8.638, 18.47], [8.841, 9.111, 23.367], [0.09, 7.963, 23.79], [0.091, 10.406, 23.741], [1.627, 8.963, 15.637], [1.888, 5.116, 19.604], [0.026, 3.792, 13.439], [3.821, 9.316, 18.875], [8.648, 6.163, 17.999], [7.144, 6.379, 20.17], [3.528, 6.283, 20.249], [0.089, 5.156, 23.738], [1.84, 3.861, 23.365], [7.166, 7.572, 18.402], [5.463, 6.588, 18.201], [4.182, 9.874, 16.004], [7.09, 10.404, 23.741], [3.706, 6.992, 16.206], [7.048, 8.408, 16.486], [8.842, 5.115, 21.781], [3.596, 1.04, 20.185], [1.841, 10.364, 21.783], [5.34, 5.115, 21.782], [5.34, 2.39, 21.978], [9.149, 8.532, 18.855], [5.34, 3.862, 23.365], [7.089, 6.526, 22.265], [2.596, 4.24, 15.315], [0.32, 2.385, 16.268], [0.028, 6.143, 19.937], [1.84, 2.39, 21.976], [8.886, 0.884, 18.018], [3.59, 2.714, 23.791], [3.59, 1.275, 22.266], [5.23, 5.268, 19.62], [7.09, 7.963, 23.792], [1.839, 5.115, 21.782], [1.84, 9.111, 23.366], [1.592, 5.957, 17.745], [6.791, 9.179, 19.519], [0.089, 6.525, 22.264], [5.341, 9.112, 23.367], [0.088, 1.275, 22.265], [1.839, 7.642, 21.974], [3.59, 10.405, 23.742], [9.692, 7.828, 16.001], [1.824, 0.824, 17.932], [2.041, 10.3, 19.562], [5.349, 4.351, 16.508], [7.089, 1.276, 22.267], [3.589, 6.526, 22.264], [5.285, 0.073, 19.529], [2.37, 1.126, 15.068], [6.785, 3.963, 19.406], [5.765, 0.818, 17.753], [2.37, 6.956, 13.444], [7.11, 1.163, 20.102], [3.654, 4.322, 18.679], [7.28, 2.053, 15.7], [8.254, 4.382, 14.412], [6.162, 0.049, 15.692], [4.932, 7.444, 13.927], [8.294, 7.653, 11.664], [7.239, 2.352, 18.057], [6.194, 3.719, 14.832], [9.337, 2.47, 14.904], [9.624, 8.816, 12.925], [1.905, 4.938, 13.555], [8.176, 9.763, 14.803], [1.08, 3.378, 19.398], [8.669, 3.088, 11.181]]}, "structure_after_r2SCAN": {"cell_angstrom": [10.5, 10.5, 29.0], "elements": "O Si Si O O O Si O O O O Si O Si Si O Si Si O O O Si Si O O O O O O O O O Si O O O Si Si O O O Si O O O O Si O Si O Si O O O O Si O O Si Si O O Si Si O O Si O Si O O O Hf O O Hf O O Hf O O O Hf Hf Hf O O Hf O O Hf O O Hf O O O Hf O O O O O O Hf Hf O O O O O O O O O O O Hf Hf O O O O O O Hf Hf O O Hf O O Hf Hf Hf O O O O Hf O Hf Hf Hf Ba O O O O O O O Lu Ba Lu Lu Lu Lu O Lu O O O", "tags": "1101111001111010111110111011011110010100000000110000011001111100100100001221221122211221221112221111111221112112122212211121221222112222211112211111111111111111111", "positions_angstrom": [[1.608, 2.596, 9.495], [1.615, 8.044, 9.362], [0.545, 3.571, 8.807], [2.452, 0.972, 11.349], [10.37, 4.446, 9.983], [5.897, 2.775, 11.675], [4.586, 3.319, 12.531], [4.433, 6.752, 5.22], [5.133, 9.379, 5.716], [8.271, 9.107, 10.113], [4.85, 5.463, 9.459], [8.847, 4.663, 10.537], [10.294, 6.146, 13.881], [8.955, 9.348, 6.857], [6.028, 9.886, 11.984], [5.259, 4.156, 5.276], [8.744, 10.234, 13.173], [7.976, 8.192, 15.067], [7.518, 0.144, 12.157], [4.136, 1.907, 9.452], [8.661, 5.441, 11.973], [8.358, 6.497, 8.11], [1.554, 10.128, 11.321], [4.524, 2.389, 13.831], [3.238, 3.372, 11.535], [4.256, 7.725, 7.658], [8.63, 6.202, 9.713], [9.748, 0.899, 13.513], [6.817, 6.023, 8.034], [5.275, 10.082, 13.384], [7.554, 7.245, 13.85], [6.156, 8.302, 11.685], [5.407, 0.87, 9.358], [9.848, 2.943, 7.833], [9.446, 10.3, 8.071], [1.5, 9.625, 12.837], [4.066, 5.213, 5.654], [2.865, 2.198, 10.416], [5.896, 3.523, 7.686], [5.955, 1.586, 5.761], [10.474, 4.151, 5.543], [6.244, 3.152, 6.14], [1.408, 8.662, 7.894], [2.59, 8.597, 5.653], [10.284, 9.016, 5.931], [8.441, 7.936, 7.43], [9.218, 5.022, 13.496], [0.157, -0.011, 10.518], [6.064, 0.06, 6.374], [7.864, 3.404, 5.954], [1.165, 8.214, 6.361], [2.559, 4.74, 5.206], [1.379, 4.453, 7.71], [6.85, 1.633, 9.528], [4.89, 4.804, 13.063], [1.242, 4.994, 6.158], [0.971, 6.608, 6.189], [2.494, 6.663, 9.262], [7.146, 2.672, 10.699], [9.682, 9.549, 9.588], [5.266, 10.453, 10.655], [7.164, 4.208, 9.891], [9.262, 3.897, 6.618], [3.867, 6.323, 8.447], [2.362, 9.041, 10.383], [5.434, 0.229, 7.874], [4.122, 8.143, 6.059], [0.036, 8.054, 9.765], [6.134, 4.733, 8.748], [9.126, 5.378, 7.26], [7.634, 10.082, 6.217], [3.843, 5.244, 7.253], [2.976, 8.254, 16.916], [4.911, 7.705, 21.634], [4.91, 10.428, 21.441], [-0.25, 2.096, 17.979], [8.41, 7.704, 21.633], [6.662, 5.218, 23.395], [10.139, 7.338, 17.641], [8.674, 3.498, 18.088], [8.413, 10.428, 21.441], [-0.34, 2.778, 23.445], [8.41, 3.925, 23.022], [8.243, 5.008, 19.267], [0.72, 8.033, 13.889], [3.16, 5.219, 23.396], [8.409, 2.454, 21.633], [3.105, 4.88, 16.49], [3.16, 8.027, 23.448], [6.66, 2.777, 23.451], [8.263, 10.345, 19.32], [-0.322, 0.733, 19.723], [1.098, 8.579, 18.223], [8.412, 9.174, 23.024], [-0.339, 8.027, 23.447], [-0.339, 10.469, 23.398], [1.52, 8.656, 15.531], [1.486, 5.155, 19.305], [-0.263, 3.758, 13.3], [3.464, 9.318, 18.655], [8.253, 6.226, 17.659], [6.728, 6.467, 19.813], [3.102, 6.378, 19.902], [-0.34, 5.219, 23.396], [1.411, 3.924, 23.022], [6.798, 7.652, 18.092], [4.941, 6.89, 17.933], [4.035, 9.485, 15.86], [6.66, 10.467, 23.398], [3.448, 6.643, 15.788], [6.763, 8.41, 16.16], [8.412, 5.178, 21.438], [3.172, 1.09, 19.845], [1.411, 10.427, 21.441], [4.911, 5.179, 21.439], [4.911, 2.454, 21.635], [8.794, 8.602, 18.508], [4.911, 3.925, 23.022], [6.66, 6.59, 21.922], [2.339, 3.975, 14.948], [0.039, 2.44, 16.061], [-0.372, 6.211, 19.582], [1.411, 2.453, 21.633], [8.461, 0.938, 17.7], [3.161, 2.778, 23.448], [3.16, 1.338, 21.924], [4.809, 5.394, 19.267], [6.661, 8.026, 23.449], [1.41, 5.178, 21.439], [1.411, 9.174, 23.023], [1.292, 5.96, 17.397], [6.418, 9.27, 19.164], [-0.34, 6.589, 21.921], [4.912, 9.175, 23.024], [-0.341, 1.339, 21.922], [1.41, 7.705, 21.631], [3.16, 10.468, 23.399], [9.439, 7.902, 15.725], [1.394, 0.856, 17.663], [1.656, 10.291, 19.246], [5.015, 4.208, 16.523], [6.66, 1.339, 21.924], [3.16, 6.59, 21.921], [4.868, 0.144, 19.217], [2.084, 0.984, 15.062], [6.371, 4.079, 19.129], [5.285, 0.9, 17.425], [2.084, 6.856, 13.08], [6.686, 1.241, 19.767], [3.234, 4.322, 18.472], [6.99, 2.068, 15.494], [8.038, 4.437, 14.404], [5.875, 0.037, 15.459], [4.588, 7.47, 13.646], [8.092, 7.607, 11.617], [6.77, 2.437, 17.79], [5.968, 3.809, 14.796], [9.045, 2.439, 14.735], [9.488, 8.828, 12.768], [1.632, 4.816, 13.248], [7.956, 9.809, 14.575], [0.604, 3.45, 19.139], [8.639, 3.034, 11.136]]}, "run_times": ["melt and quench of 2 cells with the learned potential PET-MAD, 64 runs (163 atoms): 1,997 to 6,034 s each on 4 vCPUs (AMD EPYC, Intel Xeon).", "r²SCAN relaxation, 128 runs (163 atoms): 150 to 2,032 s each on 16 vCPUs (AMD EPYC, Intel Xeon).", "HSE06 single point, 4 runs (163 atoms): 460 to 1,134 s each on 16 vCPUs (AMD EPYC, Intel Xeon)."]}